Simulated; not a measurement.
{"formula": "LaNiBi", "space_group": "F-43m", "property": "effective masses", "method": {"name": "r²SCAN without spin–orbit coupling or phonons, as the bare bands' conductivity masses, averaged over each edge's carriers at 300 K", "program": "The DFT code and BoltzTraP2 26.3.1", "known_error": "We have no test on the edges of a gap that may lie between d levels, whose masses depend strongly on the functional."}, "notes": ["The distance to the next band is the least at one k-point, among the states within 0.1 eV of the edge.", "Spin–orbit coupling on its heavy atoms can change the masses markedly.", "Spin–orbit coupling splits a degenerate valence top, and in our tests on nine cubic crystals made the holes' density-of-states mass 1.8 times lighter.", "Coordinates of k are in the reciprocal axes of the conventional cell.", "The remaining notes are on the crystal's structure and ground state.", "Without spin–orbit coupling, the gap in r²SCAN of a compound of Pb, Bi or Po can be far wider than the real one, as it is in PbTe and Bi₂Te₃.", "With spin–orbit coupling a gap in r²SCAN is usually too narrow, so it needn't be nearer the real one than the gap without."], "caution": "The crystal's structure or ground state is in some doubt; see the notes after the results.", "structure": {"cell": {"a": 6.705}, "sites": [["La", "4a", 0, 0, 0], ["Ni", "4c", 0.25, 0.25, 0.25], ["Bi", "4b", 0.5, 0.5, 0.5]], "relaxed_in": "r²SCAN", "starting_structure": "a calculated one from the Open Quantum Materials Database"}, "values": {"electron_mass_mₑ": 0.63, "electron_density_of_states_mass_mₑ": 3.1, "effective_density_of_conduction_states_at_300_K_per_cm3": 1.3e+20, "conduction_bottom_at": "near k = (0.73, 0, 0)", "distance_to_the_next_conduction_band_eV": 1.66, "hole_mass_mₑ": 0.36, "hole_density_of_states_mass_mₑ": 0.93, "effective_density_of_valence_states_at_300_K_per_cm3": 2.3e+19, "valence_top_at": "Γ", "distance_to_the_next_valence_band_eV": 0.0}, "ground_state": {"method": "r²SCAN", "program": "dft", "energy_above_hull_meV_per_atom": 115, "magnetic_order": "none"}, "notes_on_the_results": {"notes": ["Three bands meet at the valence top.", "The remaining notes are on the crystal's structure and ground state.", "Learned potentials relaxed some other structures of this formula and put them higher, and DFT didn't calculate them, so one may still be lower."]}, "run_times": {"this_property": ["r²SCAN single point with band energies, 7 runs (3 atoms, 7×7×7 k-mesh): from 5 s (bands at 1 k-point) to 18 s (bands at 320 k-points) on 4 vCPUs (AMD EPYC), summing to 72 s.", "BoltzTraP2, band interpolation and Boltzmann transport (3 atoms, 4 bands, 567 irreducible k-points): 37 s on 4 vCPUs (AMD EPYC).", "Together these used 7.3 vCPU-minutes."]}}